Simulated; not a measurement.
{"formula": "RuIrO4", "space_group": "I4_1md", "property": "plasma frequency and Fermi velocity", "method": {"name": "r²SCAN", "program": "The DFT code and BoltzTraP2 26.3.1", "known_error": "In our tests on 28 metals, its plasma frequencies missed the measured ones by 13% in the median and were mostly too high, most of all in the magnets Fe and FeSn, at 1.7 and 2.6 times the measured."}, "notes": ["BoltzTraP2 interpolated the bands from 729 irreducible k-points. The sums over the Fermi surface are at 300 K, without spin–orbit coupling. The plasma frequency is Drude's, unscreened. All electrons are taken to have one mean free path λ, which isn't calculated. Correlations that make electrons heavier are left out.", "These are the figures of the magnetic order that is given, and can change much with that order.", "The remaining notes are on the crystal's structure and ground state.", "Without a U, r²SCAN can turn an insulating oxide or halide with moments into a metal.", "The magnetic orders were compared without spin–orbit coupling, which is strong on Ru, and can change which is lowest.", "r²SCAN can give a metal moments that are too large, or that the real one lacks, and can choose the wrong order."], "structure": {"cell": {"a": 6.344, "c": 6.286}, "sites": [["Ru", "4a", 0, 0, 0], ["Ir", "4a", 0, 0, 0.4986], ["O", "8b", 0, 0.1926, 0.7502], ["O", "8b", 0, 0.1926, 0.2484]], "relaxed_in": "r²SCAN", "starting_structure": "a calculated one from the Open Quantum Materials Database"}, "values": {"plasma_frequency_eV": 1.98, "rms_fermi_velocity_1e5_m_per_s": 2.77, "resistivity_times_mean_free_path_1e-16_ohm_m2": 39.5, "lowest_plasma_frequency_eV": 1.42, "highest_plasma_frequency_eV": 2.21, "resistivity_times_mean_free_path_along_best_axis_1e-16_ohm_m2": 35.7, "resistivity_times_mean_free_path_along_worst_axis_1e-16_ohm_m2": 50.4}, "ground_state": {"method": "r²SCAN", "program": "dft", "energy_above_hull_meV_per_atom": 0, "magnetic_order": "antiferromagnetic"}, "notes_on_the_results": {"notes": ["The plasma frequency is 2.21 eV in the ab plane and 1.42 along c, with a root mean square of 1.98.", "The resistivity times λ is 35.7 × 10⁻¹⁶ Ω m² in the ab plane and 50.4 along c, with a harmonic mean of 39.5.", "The remaining notes are on the crystal's structure and ground state.", "Spin–orbit coupling takes the ground state's density of states at the Fermi level from 0.23 to 0.28 per eV per atom."]}, "run_times": {"this_property": ["r²SCAN single point with band energies, 5 runs (12 atoms, 9×9×9 k-mesh, spin-polarised): from 28 s (bands at 102 k-points) to 49 s (bands at 729 k-points) on 16 vCPUs (AMD EPYC), summing to 3.1 min.", "BoltzTraP2, band interpolation and Boltzmann transport, 3 runs (12 atoms, 10 bands): from 4 s (102 irreducible k-points) to 7 s (729 irreducible k-points) on 4 vCPUs (AMD EPYC), summing to 16 s.", "Together these used 51 vCPU-minutes."]}}